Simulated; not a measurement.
{"material": "IrSb", "space_group": "P6_3/mmc (194)", "method": "Plane-wave PAW DFT in our DFT code, on a perfect, fully ordered crystal, which may really be disordered, or stable only at another pressure or temperature. The main method, r²SCAN, relaxed it at 0 K within its space group, and searched its primitive cell for a lower electronic or magnetic state. Its Fermi surface is in r²SCAN, PBEsol, LAK (the meta-GGA of Lebeda, Aschebrock and Kümmel), HSE06 and r²SCAN with spin–orbit coupling, all from that structure and any moments, with no further search. Spin–orbit coupling is left out unless it's named. The interpolated bands were cut into sheets at a row of energies, for a thermal mean at 295 K, and Chambers's formula was summed over the electrons' semiclassical orbits on them, without magnetic breakdown. Except in any section on phonons, the scattering isn't calculated. Every state is assumed to have either the same mean free path λ or the same relaxation time, whose size then cancels from the weak-field Hall coefficient.", "definitions": "The Hall tensor R is that of E = (R B) × J, and is negative for electrons. Its mean is a third of its trace. The Hall density is 1/|eR|, from that mean, and counts the carriers only for a single round pocket. ρλ is the resistivity times an equal path, and its mean is that of the mean conductivity. The Hall mobility is the size of the mean R over the mean resistivity, so in an anisotropic metal it mixes directions. It's left out where the anisotropy is extreme, or puts it above the mobility for every choice of axes. The ballistic conductance is per area of the named plane. x lies along a, y in the plane of a and b, and z at right angles to both.", "tests": "Our tests, as shares of a Hall tensor's largest component (or of 0.5e-10 m³/C, if that is more), for assumed scattering: in the main method, finer meshes and sheets moved about 4,000 metals' tensors at 0 K by a median 0.3%, about one in 100 by over 10%, and the worst by 56%. Our own sum over the triangles stands in for the orbits where the usual sheets failed, where ρλ differs over tenfold between directions, or where the tensors at 0 and 295 K lie very far apart. In PBEsol, VASP with BoltzTraP2 repeated 131 cells of up to 8 atoms within a median 2.5% for equal paths and 5% for equal times, though a tenth were over about 20% off, and the worst 73%. The finer settings moved the mean transverse magnetoresistance at 100 T nm by a median 0.3% of itself and up to 20%, where it's over 0.001%. HSE06's k-mesh is twice as coarse as the others', and neither it nor the phonons' meshes were tested.", "lab_check": "Our Hall coefficients missed their lab check, which was fixed beforehand for equal paths. In 15 nonmagnetic compounds at room temperature, two of them silicides and none an aluminide, the main method's differed from the measured ones by a median 59%, with one sign wrong, and 5 of 14 elements' signs were wrong too. For equal times the compounds' differed by 57%, with no sign wrong. With the phonons' own scattering they differed by 39%, with no sign wrong, in the 14 that gave a value. Most of the measurements are of films or were read off figures, and three doubtful ones were left out. Other studies of three of our worst misses, which we looked for only afterwards, differ from those used by up to tenfold and lie nearer to ours, so these figures may overstate our errors up to twofold.", "series": ["Crystals in P6_3/mmc with 2 Sb and 2 X in the primitive cell: Hall coefficients"], "doubts": ["Some of these results are doubtful; see the notes after them."], "with_the_phonons'_scattering": {"method": "The linearised Boltzmann equation was solved at 295 K, at each functional's own 0 K lattice and without spin–orbit coupling, with harmonic phonons and their couplings from density-functional perturbation theory. It leaves out thermal expansion, anharmonicity, defects and all other scattering. The mean free path is ρλ over the resistivity, averaged over three axes.", "by_method": {"r²SCAN": {"Hall_coefficient_1e-10_m3_C": {"field along a": 0.818, "field along c": 2.04, "mean": 1.23}, "resistivity_uohm_cm": {"along a": 20.4, "along c": 29.3, "mean": 22.7}, "mean_free_path_nm": 4.3, "Hall_mobility_cm2_V_s": 5.4, "cell_lengths_A": [4.029, 4.029, 5.561]}}, "no_result": {"PBEsol": "Its harmonic phonons have imaginary modes, of up to 2i meV, beside which the scattering has no converged value.", "RPBE": "Its harmonic phonons have imaginary modes, of up to 1.4i meV, beside which the scattering has no converged value."}, "the_resistivity's_lab_check": "This method missed its lab check. At room temperature the main method differed from the measured phonon-limited resistivities of 10 compounds by a factor of 1.6 on average (7 too low). Studies of one compound can differ by 70%. It differed from 16 less certain values, most of which include defects' resistance, by a factor of 1.9 on average (15 too low)."}, "Hall_coefficient_at_295_K_for_assumed_scattering_1e-10_m3_C": {"r²SCAN": {"equal_mean_free_paths": {"field along a": -0.366, "field along c": 0.996, "mean": 0.088}, "equal_relaxation_times": {"field along a": 0.422, "field along c": 1.83, "mean": 0.891}}, "PBEsol": {"equal_mean_free_paths": {"field along a": -0.411, "field along c": 0.992, "mean": 0.056}, "equal_relaxation_times": {"field along a": 0.328, "field along c": 1.89, "mean": 0.847}}, "LAK": {"equal_mean_free_paths": {"field along a": -0.256, "field along c": 1.1, "mean": 0.197}, "equal_relaxation_times": {"field along a": 0.583, "field along c": 1.94, "mean": 1.03}}, "HSE06": {"equal_mean_free_paths": {"field along a": -0.212, "field along c": 1.11, "mean": 0.23}, "equal_relaxation_times": {"field along a": 0.621, "field along c": 1.8, "mean": 1.01}}, "r²SCAN with spin–orbit coupling": {"equal_mean_free_paths": {"field along a": -0.247, "field along c": 0.997, "mean": 0.168}, "equal_relaxation_times": {"field along a": 0.529, "field along c": 1.76, "mean": 0.941}}}, "its_mean_for_equal_paths": {"sign": "All 5 methods with a value have it positive, though they share that assumption.", "range_across_methods_1e-10_m3_C": 0.174, "as_percent_of_their_mean_size": 120.0}, "from_that_mean": {"LAK": {"sign": "as of holes", "Hall_density_1e22_per_cm3": 31.7, "Hall_density_per_atom": 6.19, "Hall_mobility_for_each_nm_of_path_cm2_V_s": 0.196}, "HSE06": {"sign": "as of holes", "Hall_density_1e22_per_cm3": 27.1, "Hall_density_per_atom": 5.3, "Hall_mobility_for_each_nm_of_path_cm2_V_s": 0.226}, "r²SCAN with spin–orbit coupling": {"sign": "as of holes", "Hall_density_1e22_per_cm3": 37.1, "Hall_density_per_atom": 7.26, "Hall_mobility_for_each_nm_of_path_cm2_V_s": 0.165}}, "by_band_in_r²SCAN_for_equal_paths": {"about": "The bands near the Fermi level, upwards in energy, but for those with next to no part. Two that a screw axis sticks together on a face of the zone count as one.", "bands": [{"percent_of_the_conductivity": 53.9, "part_of_the_mean_Hall_coefficient_1e-10_m3_C": 0.421}, {"percent_of_the_conductivity": 46.1, "part_of_the_mean_Hall_coefficient_1e-10_m3_C": -0.333}]}, "magnetoresistance": {"about": "The rise of the resistivity in a field, in % and to no finer than 0.001, for equal paths. It depends only on the field times the path. A mean is over fields and currents along x, y and z. These values have no lab check.", "transverse_mean": {"r²SCAN": {"100 T nm": 0.6, "1000 T nm": 20.0}, "PBEsol": {"100 T nm": 0.63, "1000 T nm": 20.0}, "LAK": {"100 T nm": 0.61, "1000 T nm": 20.0}, "HSE06": {"100 T nm": 0.6, "1000 T nm": 19.0}, "r²SCAN with spin–orbit coupling": {"100 T nm": 0.78, "1000 T nm": 24.0}}, "longitudinal_mean": {"r²SCAN": {"100 T nm": 0.15, "1000 T nm": 4.7}, "PBEsol": {"100 T nm": 0.18, "1000 T nm": 5.2}, "LAK": {"100 T nm": 0.13, "1000 T nm": 4.4}, "HSE06": {"100 T nm": 0.15, "1000 T nm": 4.8}, "r²SCAN with spin–orbit coupling": {"100 T nm": 0.089, "1000 T nm": 3.6}}, "in_r²SCAN_at_100_T_nm": {"field along x": {"current along x": 0.15, "current along y": 0.31, "current along z": 0.93}, "field along y": {"current along x": 0.31, "current along y": 0.14, "current along z": 0.9}, "field along z": {"current along x": 0.58, "current along y": 0.58, "current along z": 0.15}}}, "Fermi_surface": {"r²SCAN": {"rho_lambda_1e-16_ohm_m2": {"along a": 9.76, "along c": 9.75, "mean": 9.76}, "mean_speed_1e5_m_s": 9.01, "ballistic_conductance_1e15_S_m2": {"(0001)": 0.807, "(10-10)": 0.788, "(11-20)": 0.762, "(10-11)": 0.764}}, "PBEsol": {"rho_lambda_1e-16_ohm_m2": {"along a": 9.56, "along c": 9.3, "mean": 9.47}, "mean_speed_1e5_m_s": 8.35, "ballistic_conductance_1e15_S_m2": {"(0001)": 0.841, "(10-10)": 0.806, "(11-20)": 0.781, "(10-11)": 0.786}}, "LAK": {"rho_lambda_1e-16_ohm_m2": {"along a": 10.1, "along c": 10.0, "mean": 10.1}, "mean_speed_1e5_m_s": 9.39, "ballistic_conductance_1e15_S_m2": {"(0001)": 0.782, "(10-10)": 0.763, "(11-20)": 0.738, "(10-11)": 0.74}}, "HSE06": {"rho_lambda_1e-16_ohm_m2": {"along a": 9.93, "along c": 10.7, "mean": 10.2}, "mean_speed_1e5_m_s": 10.5, "ballistic_conductance_1e15_S_m2": {"(0001)": 0.755, "(10-10)": 0.767, "(11-20)": 0.743, "(10-11)": 0.735}}, "r²SCAN with spin–orbit coupling": {"rho_lambda_1e-16_ohm_m2": {"along a": 10.2, "along c": 10.0, "mean": 10.2}, "mean_speed_1e5_m_s": 8.31, "ballistic_conductance_1e15_S_m2": {"(0001)": 0.769, "(10-10)": 0.752, "(11-20)": 0.726, "(10-11)": 0.734}}}, "at_0_K": {"Hall_coefficient_1e-10_m3_C": {"r²SCAN": {"equal_mean_free_paths": {"field along a": -0.369, "field along c": 0.995, "mean": 0.085}, "equal_relaxation_times": {"field along a": 0.416, "field along c": 1.83, "mean": 0.888}}}, "largest_change_of_a_component_with_finer_meshes_and_sheets_in_r²SCAN": {"equal_mean_free_paths": {"1e-10_m3_C": 0.001, "percent_of_the_largest_component": 0.1}, "equal_relaxation_times": {"1e-10_m3_C": 0.002, "percent_of_the_largest_component": 0.1}}}, "copper_calculated_likewise": {"Hall_coefficient_at_295_K_1e-10_m3_C": {"with_the_phonons'_scattering": {"r²SCAN": -0.399, "PBEsol": -0.389, "RPBE": -0.477}, "equal_mean_free_paths": {"r²SCAN": -0.357, "PBEsol": -0.358, "LAK": -0.35, "HSE06": -0.375}, "equal_relaxation_times": {"r²SCAN": -0.452, "PBEsol": -0.453, "LAK": -0.444, "HSE06": -0.472}}, "transverse_magnetoresistance_at_100_T_nm_percent": {"r²SCAN": 0.027, "PBEsol": 0.027, "LAK": 0.027, "HSE06": 0.028}}, "structure_in_r²SCAN": {"conventional_cell": {"lengths_A": [4.0285, 4.0285, 5.561], "angles_deg": [90.0, 90.0, 120.0]}, "primitive_vectors_A": [[4.0285, 0.0, 0.0], [-2.0143, 3.4888, 0.0], [0.0, 0.0, 5.561]], "fractional_sites": [["Ir", 0.0, 0.0, 0.0], ["Ir", 0.0, 0.0, 0.5], ["Sb", 0.3333, 0.6667, 0.25], ["Sb", 0.6667, 0.3333, 0.75]]}, "notes_on_the_results": {"doubts": ["In HSE06 the program warned of a possible lower state, with a gap or unpaired spins, though true metals can get that warning too. None was searched for.", "Its lattice has imaginary harmonic phonons at 295 K in PBEsol and RPBE, of up to 2i meV. Whether the real crystal keeps this structure wasn't calculated. In PBEsol the program warned that its phonons hadn't converged with their meshes.", "For a field along at least one axis, the Hall coefficient's sign depends on the scattering.", "In r²SCAN its bands' parts of the mean Hall coefficient for equal paths nearly cancel, so unequal scattering could change even its sign."]}, "run_times": ["r²SCAN relaxation of the crystal, with a search for lower electronic states, in our DFT code (4 atoms): 56 s on 32 vCPUs (Intel Xeon).", "r²SCAN Fermi sheets at 295 K, with their orbits in a magnetic field, in our DFT code (4 atoms): 293 s on 16 vCPUs (AMD EPYC 9755).", "r²SCAN Fermi sheets at 0 K, with their orbits in a magnetic field, in our DFT code, 2 runs (4 atoms): 40 to 67 s each on 16 vCPUs (AMD EPYC 9755, Intel Xeon).", "PBEsol Fermi sheets at 295 K, with their orbits in a magnetic field, in our DFT code (4 atoms): 92 s on 16 vCPUs (Intel Xeon).", "LAK Fermi sheets at 295 K, with their orbits in a magnetic field, in our DFT code (4 atoms): 60 s on 16 vCPUs (AMD EPYC).", "HSE06 Fermi sheets at 295 K, with their orbits in a magnetic field, in our DFT code (4 atoms): 206 s on 16 vCPUs (Intel Xeon).", "r²SCAN with spin–orbit coupling Fermi sheets at 295 K, with their orbits in a magnetic field, in our DFT code (4 atoms): 100 s on 16 vCPUs (Intel Xeon).", "r²SCAN phonons and their Hall coefficient, in our DFT code (4 atoms): 1,117 s on 32 vCPUs (Intel Xeon).", "PBEsol relaxation of the crystal, with a search for lower electronic states, in our DFT code (4 atoms): 20 s on 32 vCPUs (AMD EPYC).", "PBEsol phonons and their Hall coefficient, in our DFT code (4 atoms): 1,168 s on 32 vCPUs (Intel Xeon).", "RPBE relaxation of the crystal, with a search for lower electronic states, in our DFT code (4 atoms): 31 s on 32 vCPUs (AMD EPYC).", "RPBE phonons and their Hall coefficient, in our DFT code (4 atoms): 388 s on 32 vCPUs (Intel Xeon)."]}